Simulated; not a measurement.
{"material": "amorphous Ga₀.₉In₀.₁O₁.₅ on Si", "family": "amorphous insulators on silicon, germanium and other cubic channels", "design": {"channel": "Si", "host": "Ga", "guest": "In", "share": 0.1, "nitrogen": 0}, "what": "one periodic stack of amorphous Ga₀.₉In₀.₁O₁.₅ and Si(001), with two interfaces", "formula": "Ga49In5O97Si88", "method": "A stack is periodic, with two abrupt interfaces on Si(001), and has no native oxide, interlayer, hydrogen or fixed charge. The insulator has just enough extra anions to take the electrons of the faces' cut bonds. The insulator was melted and quenched between the faces by the learned potential PET-MAD, with every mass set to 25 u, under restraints that keep the channel whole, its back bonds free of anions, the anions apart and the film unpolarised. Then r²SCAN relaxed it for up to about eight steps at one k-point, with the channel's inner planes held, and lined up the two sides by the potentials at their atoms. The insulator's edges are medians over 6 cells of the glass alone, which PET-MAD quenched and r²SCAN relaxed. They are from PBE0 with 1/ε∞ of exact exchange, in one snapshot of PET-MAD's zero-point and 300 K vibrations. The channel's edges are HSE06's at r²SCAN's lattice, with the valence edge raised as spin–orbit coupling raises r²SCAN's. The code is our DFT code, but for the channel's lattice and spin–orbit shift and the glass's ε∞, which are VASP's.", "check_against_measurements": {"summary": "This method failed its check, against internal photoemission from one group on 12 channels and photoemission from seven groups on silicon. Between channels, a change in the insulator's conduction edge over the channel's valence edge was 0.68 eV off (root mean square), where 0.5 was allowed and predicting no change gives 0.70. A change of insulator was 0.69 eV off for electrons, against 0.64, and 0.87 for holes, against 0.92. Without silica, both were about twice as far off as predicting no change. Against internal photoemission, the conduction edges of insulators other than silica lay 0.5 eV too low on silicon, on average, and 0.5 eV too high on germanium. Barriers for holes were 0.7 eV too high on average, and Al₂O₃'s and HfO₂'s on silicon 0.9 to 2.3 eV too high. Nine of the alloy channels weren't compared, SiGe among them. The channel's gap, which the barrier for electrons subtracts, is unchecked, as are the density, the permittivity and the bonds.", "properties": {}}, "caveats": ["The potential feels no long-range field, and it sets where the ions near the interface end up, and so the interface's dipole. Melting eight pairs again in r²SCAN moved their mean barriers by up to 0.7 eV, and the standard errors leave that out.", "A stack has a gap if r²SCAN gives it over 0.3 eV at its one k-point. The others are averaged in, and the mean is unsound if they are the majority.", "By our own rule, a cell is partly crystallised if its cations' strongest Bragg peak is over half a perfect crystal's. Glassy ones have 0.15 to 0.4 of it, and some lie between.", "The hybrid's gaps of these glasses can miss those of real films by about 2 eV either way. Silica's is 9.9 eV against a measured 8.9 (Afanas'ev and Stesmans, 2000)."], "this_stack": {"electron_barrier_ev": null, "hole_barrier_ev": null, "r2scan_gap_at_one_k_point_ev": 0.058}, "mean_of_all_stacks": {"electron_barrier_ev": null, "hole_barrier_ev": null, "percent_with_a_gap": 10.0}, "partly_crystallised": false, "strongest_bragg_peak_of_the_cations": 0.235, "mean_atom_of_the_channel_faces": {"bonds_to_insulator_anions": 2.062, "bonds_to_insulator_cations": 0.0, "bonds_along_the_face": 0.0, "share_with_under_four_bonds": 0.0}, "largest_force_left_ev_angstrom": 0.114, "quench_ps": 15.0, "structure_from_learned_potential": {"lattice_angstrom": [[10.88, 0.0, 0.0], [0.0, 10.88, 0.0], [0.0, 0.0, 32.236]], "sites_fractional": [["Si", 0.0575, 0.0372, 0.4281], ["Si", 0.2473, 0.2479, 0.4101], ["Si", 0.001, 0.5237, 0.4173], ["Si", 0.22, 0.7163, 0.4222], ["Si", 0.5261, 0.0201, 0.4202], ["Si", 0.7543, 0.1562, 0.45], ["Si", 0.4349, 0.463, 0.423], ["Si", 0.7635, 0.7426, 0.4226], ["Si", 0.1128, 0.3789, 0.3765], ["Si", 0.3824, 0.1189, 0.3761], ["Si", 0.1311, 0.8786, 0.383], ["Si", 0.3608, 0.6171, 0.3777], ["Si", 0.6191, 0.3948, 0.3872], ["Si", 0.8832, 0.1204, 0.3888], ["Si", 0.6314, 0.8704, 0.3809], ["Si", 0.873, 0.6313, 0.3731], ["Si", 0.9894, 0.2463, 0.339], ["Si", 0.2518, 0.9959, 0.3369], ["Si", 0.0049, 0.7596, 0.3372], ["Si", 0.2437, 0.4957, 0.3347], ["Si", 0.5101, 0.2547, 0.3396], ["Si", 0.7565, 0.0001, 0.3404], ["Si", 0.4985, 0.7475, 0.3394], ["Si", 0.7434, 0.4996, 0.3375], ["Si", 0.125, 0.125, 0.2953], ["Si", 0.375, 0.375, 0.2953], ["Si", 0.125, 0.625, 0.2953], ["Si", 0.375, 0.875, 0.2953], ["Si", 0.625, 0.125, 0.2953], ["Si", 0.875, 0.375, 0.2953], ["Si", 0.625, 0.625, 0.2953], ["Si", 0.875, 0.875, 0.2953], ["Si", 0.0, 0.0, 0.2531], ["Si", 0.25, 0.25, 0.2531], ["Si", 0.0, 0.5, 0.2531], ["Si", 0.25, 0.75, 0.2531], ["Si", 0.5, 0.0, 0.2531], ["Si", 0.75, 0.25, 0.2531], ["Si", 0.5, 0.5, 0.2531], ["Si", 0.75, 0.75, 0.2531], ["Si", 0.125, 0.375, 0.2109], ["Si", 0.375, 0.125, 0.2109], ["Si", 0.125, 0.875, 0.2109], ["Si", 0.375, 0.625, 0.2109], ["Si", 0.625, 0.375, 0.2109], ["Si", 0.875, 0.125, 0.2109], ["Si", 0.625, 0.875, 0.2109], ["Si", 0.875, 0.625, 0.2109], ["Si", 0.0, 0.25, 0.1687], ["Si", 0.25, 0.0, 0.1687], ["Si", 0.0, 0.75, 0.1687], ["Si", 0.25, 0.5, 0.1687], ["Si", 0.5, 0.25, 0.1687], ["Si", 0.75, 0.0, 0.1687], ["Si", 0.5, 0.75, 0.1687], ["Si", 0.75, 0.5, 0.1687], ["Si", 0.125, 0.125, 0.1266], ["Si", 0.375, 0.375, 0.1266], ["Si", 0.125, 0.625, 0.1266], ["Si", 0.375, 0.875, 0.1266], ["Si", 0.625, 0.125, 0.1266], ["Si", 0.875, 0.375, 0.1266], ["Si", 0.625, 0.625, 0.1266], ["Si", 0.875, 0.875, 0.1266], ["Si", 0.0015, 0.9966, 0.0854], ["Si", 0.2577, 0.2474, 0.0843], ["Si", 0.0001, 0.4992, 0.0841], ["Si", 0.2541, 0.751, 0.0822], ["Si", 0.4985, 0.9984, 0.0815], ["Si", 0.7502, 0.2533, 0.0843], ["Si", 0.5024, 0.498, 0.0818], ["Si", 0.752, 0.7488, 0.0831], ["Si", 0.135, 0.3769, 0.0449], ["Si", 0.3758, 0.1279, 0.0372], ["Si", 0.1263, 0.8802, 0.041], ["Si", 0.382, 0.6266, 0.0385], ["Si", 0.6332, 0.3756, 0.038], ["Si", 0.8792, 0.1256, 0.0458], ["Si", 0.628, 0.8716, 0.0397], ["Si", 0.8796, 0.6251, 0.0402], ["Si", 0.0203, 0.2386, 0.0055], ["Si", 0.2191, 0.0288, 0.9959], ["Si", 0.0246, 0.7328, 0.9987], ["Si", 0.2312, 0.5198, 0.999], ["Si", 0.5324, 0.2274, 0.995], ["Si", 0.7427, 0.0191, 0.0017], ["Si", 0.5295, 0.727, 0.9934], ["Si", 0.7437, 0.5205, 0.9942], ["O", 0.6317, 0.0772, 0.8874], ["O", 0.7699, 0.0374, 0.4813], ["Ga", 0.298, 0.1183, 0.698], ["Ga", 0.7964, 0.8433, 0.5735], ["Ga", 0.3842, 0.6453, 0.4948], ["O", 0.615, 0.141, 0.4311], ["O", 0.0588, 0.6234, 0.5789], ["Ga", 0.0725, 0.8002, 0.5845], ["O", 0.5318, 0.1196, 0.6249], ["Ga", 0.4058, 0.0022, 0.6166], ["Ga", 0.0234, 0.7728, 0.9002], ["O", 0.5826, 0.5468, 0.6407], ["O", 0.2951, 0.7508, 0.4632], ["O", 0.6944, 0.648, 0.4554], ["Ga", 0.7847, 0.8076, 0.8445], ["O", 0.9487, 0.3253, 0.9742], ["O", 0.9604, 0.1441, 0.7691], ["O", 0.9658, 0.1241, 0.8625], ["O", 0.0744, 0.7732, 0.6459], ["Ga", 0.5391, 0.9793, 0.8541], ["O", 0.4236, 0.386, 0.6094], ["Ga", 0.954, 0.0269, 0.8155], ["Ga", 0.7576, 0.3497, 0.533], ["Ga", 0.1136, 0.2198, 0.7673], ["O", 0.1708, 0.2609, 0.8178], ["O", 0.4135, 0.7256, 0.7001], ["Ga", 0.546, 0.8243, 0.7137], ["O", 0.0728, 0.3379, 0.9011], ["Ga", 0.6662, 0.6626, 0.5162], ["O", 0.7145, 0.8438, 0.5211], ["O", 0.9482, 0.8477, 0.5457], ["O", 0.2556, 0.1179, 0.8775], ["O", 0.6212, 0.8271, 0.8589], ["In", 0.3664, 0.2433, 0.8364], ["O", 0.9011, 0.8869, 0.8781], ["O", 0.8966, 0.595, 0.7012], ["O", 0.3143, 0.6327, 0.6216], ["In", 0.9475, 0.3742, 0.6579], ["O", 0.3101, 0.4081, 0.8696], ["O", 0.9793, 0.7769, 0.9544], ["O", 0.1091, 0.6182, 0.4341], ["Ga", 0.7902, 0.6088, 0.7515], ["O", 0.4666, 0.8577, 0.6006], ["Ga", 0.2687, 0.7429, 0.7295], ["O", 0.7787, 0.2377, 0.9166], ["O", 0.3042, 0.1161, 0.5874], ["O", 0.6908, 0.4866, 0.5094], ["Ga", 0.4945, 0.7473, 0.8923], ["O", 0.3692, 0.6442, 0.8717], ["O", 0.1097, 0.481, 0.6582], ["Ga", 0.7639, 0.9142, 0.6724], ["O", 0.5584, 0.0817, 0.5393], ["O", 0.6322, 0.1161, 0.9917], ["Ga", 0.4813, 0.4492, 0.7577], ["O", 0.286, 0.7766, 0.7852], ["O", 0.6802, 0.165, 0.7393], ["In", 0.1526, 0.9264, 0.7847], ["Ga", 0.2632, 0.9562, 0.898], ["Ga", 0.7359, 0.894, 0.7661], ["O", 0.7935, 0.0226, 0.5864], ["O", 0.774, 0.7403, 0.7879], ["O", 0.4111, 0.8996, 0.8789], ["O", 0.3861, 0.476, 0.705], ["O", 0.2669, 0.4687, 0.9541], ["Ga", 0.1124, 0.2049, 0.869], ["In", 0.8219, 0.0499, 0.9029], ["O", 0.4875, 0.7705, 0.9487], ["O", 0.1588, 0.1494, 0.435], ["Ga", 0.5245, 0.1315, 0.7641], ["O", 0.5373, 0.3295, 0.8609], ["O", 0.1552, 0.8466, 0.8765], ["Ga", 0.078, 0.5165, 0.7648], ["O", 0.7915, 0.4916, 0.9463], ["In", 0.748, 0.6335, 0.655], ["Ga", 0.1679, 0.0335, 0.5655], ["Ga", 0.7382, 0.46, 0.453], ["O", 0.8401, 0.9369, 0.7235], ["Ga", 0.1199, 0.9327, 0.6675], ["Ga", 0.612, 0.9703, 0.504], ["Ga", 0.1881, 0.4692, 0.9041], ["O", 0.8116, 0.9757, 0.9611], ["O", 0.0282, 0.9892, 0.4737], ["O", 0.9214, 0.3994, 0.5453], ["Ga", 0.7504, 0.5491, 0.8928], ["O", 0.1395, 0.5657, 0.8146], ["O", 0.2197, 0.103, 0.7475], ["Ga", 0.0507, 0.6369, 0.6782], ["O", 0.1286, 0.6268, 0.9925], ["Ga", 0.6045, 0.122, 0.6781], ["Ga", 0.2132, 0.5406, 0.5852], ["Ga", 0.8928, 0.9093, 0.4929], ["Ga", 0.9233, 0.08, 0.6245], ["O", 0.7925, 0.9705, 0.8132], ["Ga", 0.4284, 0.5878, 0.6611], ["O", 0.4991, 0.9494, 0.4633], ["O", 0.9096, 0.4721, 0.4525], ["O", 0.5705, 0.9194, 0.76], ["O", 0.7787, 0.6612, 0.5626], ["O", 0.085, 0.1497, 0.5376], ["Ga", 0.6114, 0.2411, 0.9033], ["O", 0.1576, 0.865, 0.7201], ["O", 0.0568, 0.9763, 0.6079], ["O", 0.2653, 0.9654, 0.9546], ["O", 0.8761, 0.2936, 0.7092], ["O", 0.1275, 0.3705, 0.7388], ["O", 0.2224, 0.8655, 0.5653], ["O", 0.0137, 0.0654, 0.6786], ["O", 0.7626, 0.2776, 0.48], ["Ga", 0.3707, 0.7518, 0.5731], ["O", 0.5052, 0.7095, 0.5286], ["O", 0.6356, 0.6222, 0.9873], ["O", 0.1582, 0.612, 0.7235], ["Ga", 0.9041, 0.3518, 0.9201], ["O", 0.1151, 0.1357, 0.9852], ["O", 0.6605, 0.4718, 0.7456], ["Ga", 0.2928, 0.6433, 0.8214], ["O", 0.9204, 0.5296, 0.7851], ["O", 0.3416, 0.3464, 0.4329], ["O", 0.4604, 0.1163, 0.7108], ["O", 0.1838, 0.3728, 0.5816], ["O", 0.8685, 0.817, 0.4466], ["O", 0.4594, 0.5219, 0.4676], ["O", 0.4703, 0.084, 0.8154], ["O", 0.285, 0.991, 0.6601], ["O", 0.4505, 0.2914, 0.7739], ["Ga", 0.905, 0.5529, 0.5719], ["O", 0.8521, 0.6643, 0.8667], ["Ga", 0.3043, 0.2729, 0.6091], ["Ga", 0.042, 0.2872, 0.5632], ["O", 0.5893, 0.5829, 0.887], ["Ga", 0.2305, 0.409, 0.6941], ["O", 0.9672, 0.2405, 0.6132], ["O", 0.0713, 0.5945, 0.892], ["O", 0.861, 0.4339, 0.8701], ["O", 0.6843, 0.718, 0.7101], ["O", 0.8054, 0.8055, 0.6312], ["Ga", 0.4621, 0.4888, 0.8628], ["Ga", 0.8882, 0.1105, 0.717], ["O", 0.428, 0.541, 0.8017], ["O", 0.2563, 0.2598, 0.6667], ["O", 0.2893, 0.6244, 0.5425], ["O", 0.7841, 0.0888, 0.6643], ["Ga", 0.6509, 0.1191, 0.5828], ["O", 0.6827, 0.2933, 0.5811], ["O", 0.5976, 0.9367, 0.6746], ["Ga", 0.7132, 0.3259, 0.7218], ["Ga", 0.5841, 0.3767, 0.623], ["Ga", 0.9721, 0.5487, 0.8453], ["O", 0.8475, 0.4987, 0.6235], ["O", 0.6326, 0.3, 0.6713], ["O", 0.5103, 0.2732, 0.9482]]}, "structure_after_r2scan": {"lattice_angstrom": [[10.88, 0.0, 0.0], [0.0, 10.88, 0.0], [0.0, 0.0, 32.236]], "sites_fractional": [["Si", 0.0576, 0.0356, 0.4287], ["Si", 0.2462, 0.2457, 0.4105], ["Si", 0.9988, 0.5207, 0.4184], ["Si", 0.2177, 0.7126, 0.4231], ["Si", 0.5236, 0.0168, 0.4207], ["Si", 0.7537, 0.1499, 0.4512], ["Si", 0.4325, 0.4618, 0.4233], ["Si", 0.7605, 0.7388, 0.4246], ["Si", 0.111, 0.3775, 0.3771], ["Si", 0.3818, 0.117, 0.3764], ["Si", 0.1309, 0.8767, 0.3836], ["Si", 0.3595, 0.6169, 0.3781], ["Si", 0.6171, 0.3941, 0.3877], ["Si", 0.8827, 0.1187, 0.3897], ["Si", 0.6309, 0.8681, 0.382], ["Si", 0.8716, 0.6303, 0.3742], ["Si", 0.989, 0.2452, 0.3394], ["Si", 0.2508, 0.9948, 0.3372], ["Si", 0.0039, 0.7583, 0.3379], ["Si", 0.2422, 0.4946, 0.3355], ["Si", 0.5091, 0.2534, 0.3402], ["Si", 0.7558, 0.9984, 0.3412], ["Si", 0.4981, 0.7466, 0.3398], ["Si", 0.7433, 0.4991, 0.3379], ["Si", 0.125, 0.125, 0.2953], ["Si", 0.375, 0.375, 0.2953], ["Si", 0.125, 0.625, 0.2953], ["Si", 0.375, 0.875, 0.2953], ["Si", 0.625, 0.125, 0.2953], ["Si", 0.875, 0.375, 0.2953], ["Si", 0.625, 0.625, 0.2953], ["Si", 0.875, 0.875, 0.2953], ["Si", 0.0, 0.0, 0.2531], ["Si", 0.25, 0.25, 0.2531], ["Si", 0.0, 0.5, 0.2531], ["Si", 0.25, 0.75, 0.2531], ["Si", 0.5, 0.0, 0.2531], ["Si", 0.75, 0.25, 0.2531], ["Si", 0.5, 0.5, 0.2531], ["Si", 0.75, 0.75, 0.2531], ["Si", 0.125, 0.375, 0.2109], ["Si", 0.375, 0.125, 0.2109], ["Si", 0.125, 0.875, 0.2109], ["Si", 0.375, 0.625, 0.2109], ["Si", 0.625, 0.375, 0.2109], ["Si", 0.875, 0.125, 0.2109], ["Si", 0.625, 0.875, 0.2109], ["Si", 0.875, 0.625, 0.2109], ["Si", 0.0, 0.25, 0.1687], ["Si", 0.25, 0.0, 0.1687], ["Si", 0.0, 0.75, 0.1687], ["Si", 0.25, 0.5, 0.1687], ["Si", 0.5, 0.25, 0.1687], ["Si", 0.75, 0.0, 0.1687], ["Si", 0.5, 0.75, 0.1687], ["Si", 0.75, 0.5, 0.1687], ["Si", 0.125, 0.125, 0.1266], ["Si", 0.375, 0.375, 0.1266], ["Si", 0.125, 0.625, 0.1266], ["Si", 0.375, 0.875, 0.1266], ["Si", 0.625, 0.125, 0.1266], ["Si", 0.875, 0.375, 0.1266], ["Si", 0.625, 0.625, 0.1266], ["Si", 0.875, 0.875, 0.1266], ["Si", 0.0004, 0.997, 0.0859], ["Si", 0.2562, 0.2486, 0.0845], ["Si", 0.999, 0.5004, 0.0844], ["Si", 0.2529, 0.7513, 0.0829], ["Si", 0.4972, 0.9994, 0.0821], ["Si", 0.7498, 0.2532, 0.0847], ["Si", 0.5012, 0.4987, 0.0824], ["Si", 0.7505, 0.7497, 0.0836], ["Si", 0.1326, 0.3777, 0.0452], ["Si", 0.3741, 0.1281, 0.0378], ["Si", 0.1248, 0.8801, 0.0419], ["Si", 0.3788, 0.6262, 0.0392], ["Si", 0.631, 0.3758, 0.039], ["Si", 0.8768, 0.1243, 0.0463], ["Si", 0.6251, 0.8723, 0.0406], ["Si", 0.8781, 0.6272, 0.0407], ["Si", 0.018, 0.2374, 0.0073], ["Si", 0.2164, 0.0291, 0.9981], ["Si", 0.0224, 0.7358, 0.9997], ["Si", 0.2272, 0.5219, 0.0001], ["Si", 0.53, 0.2279, 0.997], ["Si", 0.739, 0.019, 0.003], ["Si", 0.5251, 0.7282, 0.9959], ["Si", 0.7382, 0.5233, 0.9971], ["O", 0.6243, 0.0823, 0.8874], ["O", 0.7677, 0.0287, 0.4822], ["Ga", 0.2822, 0.1134, 0.7006], ["Ga", 0.7823, 0.8386, 0.5744], ["Ga", 0.3731, 0.6348, 0.4962], ["O", 0.614, 0.1358, 0.4326], ["O", 0.0443, 0.6167, 0.5809], ["Ga", 0.0584, 0.793, 0.5864], ["O", 0.5193, 0.1114, 0.627], ["Ga", 0.3922, 0.9945, 0.6198], ["Ga", 0.0214, 0.779, 0.9013], ["O", 0.568, 0.5412, 0.6428], ["O", 0.2904, 0.7459, 0.465], ["O", 0.6872, 0.6452, 0.4568], ["Ga", 0.7729, 0.8076, 0.8465], ["O", 0.9433, 0.3207, 0.9755], ["O", 0.9494, 0.1322, 0.7718], ["O", 0.9563, 0.1267, 0.8647], ["O", 0.0605, 0.7658, 0.6479], ["Ga", 0.5305, 0.9818, 0.8557], ["O", 0.4089, 0.3774, 0.6129], ["Ga", 0.9417, 0.0158, 0.8215], ["Ga", 0.7443, 0.3423, 0.5343], ["Ga", 0.0983, 0.2152, 0.7703], ["O", 0.1592, 0.2603, 0.8198], ["O", 0.3974, 0.7211, 0.7011], ["Ga", 0.5315, 0.816, 0.7164], ["O", 0.0622, 0.3455, 0.9021], ["Ga", 0.6547, 0.657, 0.5171], ["O", 0.6958, 0.8365, 0.5238], ["O", 0.9357, 0.8437, 0.5472], ["O", 0.2467, 0.1259, 0.8811], ["O", 0.6113, 0.8294, 0.8615], ["In", 0.3553, 0.2474, 0.8396], ["O", 0.8986, 0.8923, 0.8757], ["O", 0.8815, 0.5903, 0.7031], ["O", 0.3019, 0.6247, 0.6223], ["In", 0.9326, 0.3676, 0.6606], ["O", 0.2981, 0.4153, 0.8698], ["O", 0.9787, 0.7841, 0.9552], ["O", 0.1072, 0.6145, 0.4352], ["Ga", 0.7776, 0.6057, 0.7539], ["O", 0.4502, 0.8511, 0.6022], ["Ga", 0.2534, 0.74, 0.7314], ["O", 0.7693, 0.2418, 0.9178], ["O", 0.2906, 0.1085, 0.5902], ["O", 0.6863, 0.4818, 0.5104], ["Ga", 0.4842, 0.7512, 0.8952], ["O", 0.3595, 0.649, 0.8735], ["O", 0.0951, 0.475, 0.6607], ["Ga", 0.7475, 0.9102, 0.6739], ["O", 0.5541, 0.0814, 0.5393], ["O", 0.6305, 0.1175, 0.9918], ["Ga", 0.4697, 0.4501, 0.7598], ["O", 0.2739, 0.7761, 0.7867], ["O", 0.6626, 0.1614, 0.7415], ["In", 0.1404, 0.9243, 0.7875], ["Ga", 0.2566, 0.9628, 0.9004], ["Ga", 0.7206, 0.8908, 0.7684], ["O", 0.781, 0.0183, 0.5885], ["O", 0.7632, 0.7377, 0.7898], ["O", 0.403, 0.9041, 0.8811], ["O", 0.3705, 0.472, 0.7071], ["O", 0.2627, 0.4725, 0.9546], ["Ga", 0.1016, 0.2096, 0.8716], ["In", 0.8123, 0.0543, 0.9055], ["O", 0.4799, 0.7729, 0.9512], ["O", 0.1577, 0.1486, 0.436], ["Ga", 0.507, 0.1364, 0.7665], ["O", 0.5257, 0.3329, 0.8632], ["O", 0.1474, 0.8584, 0.8759], ["Ga", 0.0663, 0.513, 0.7676], ["O", 0.7867, 0.493, 0.9488], ["In", 0.7338, 0.6287, 0.6566], ["Ga", 0.1553, 0.025, 0.5677], ["Ga", 0.7359, 0.4552, 0.4537], ["O", 0.8235, 0.9313, 0.7252], ["Ga", 0.1052, 0.9261, 0.6693], ["Ga", 0.6065, 0.9681, 0.5042], ["Ga", 0.1785, 0.4747, 0.906], ["O", 0.8055, 0.9734, 0.9616], ["O", 0.0304, 0.9857, 0.4745], ["O", 0.9078, 0.3922, 0.5481], ["Ga", 0.7401, 0.5512, 0.8962], ["O", 0.1296, 0.5678, 0.816], ["O", 0.2059, 0.099, 0.7504], ["Ga", 0.0359, 0.6303, 0.6804], ["O", 0.1243, 0.6282, 0.9923], ["Ga", 0.5899, 0.1173, 0.6809], ["Ga", 0.1989, 0.5341, 0.5862], ["Ga", 0.8952, 0.9073, 0.4936], ["Ga", 0.9095, 0.0743, 0.6266], ["O", 0.7776, 0.9701, 0.8145], ["Ga", 0.4131, 0.5814, 0.6629], ["O", 0.4931, 0.9472, 0.4639], ["O", 0.907, 0.4703, 0.4539], ["O", 0.5549, 0.9086, 0.7627], ["O", 0.7662, 0.6553, 0.5646], ["O", 0.0693, 0.1409, 0.5408], ["Ga", 0.6024, 0.2442, 0.9053], ["O", 0.1408, 0.8614, 0.7224], ["O", 0.0432, 0.9694, 0.6103], ["O", 0.259, 0.9628, 0.9564], ["O", 0.8626, 0.2858, 0.712], ["O", 0.1133, 0.3661, 0.7414], ["O", 0.208, 0.8575, 0.5672], ["O", 0.9991, 0.0588, 0.6805], ["O", 0.7601, 0.2697, 0.482], ["Ga", 0.3594, 0.7423, 0.574], ["O", 0.4919, 0.6951, 0.532], ["O", 0.6313, 0.6242, 0.9876], ["O", 0.1435, 0.6084, 0.7256], ["Ga", 0.894, 0.3557, 0.923], ["O", 0.1122, 0.135, 0.9865], ["O", 0.6485, 0.4674, 0.748], ["Ga", 0.2837, 0.6429, 0.8233], ["O", 0.909, 0.5303, 0.7876], ["O", 0.34, 0.3442, 0.4331], ["O", 0.4447, 0.1148, 0.7132], ["O", 0.17, 0.3661, 0.5835], ["O", 0.8673, 0.8065, 0.4501], ["O", 0.4558, 0.5169, 0.4689], ["O", 0.4563, 0.085, 0.8172], ["O", 0.2714, 0.9845, 0.6631], ["O", 0.435, 0.2938, 0.7761], ["Ga", 0.8904, 0.5458, 0.5739], ["O", 0.8395, 0.6672, 0.8697], ["Ga", 0.2888, 0.266, 0.6114], ["Ga", 0.0279, 0.2805, 0.5655], ["O", 0.5796, 0.5859, 0.8894], ["Ga", 0.2155, 0.4032, 0.6966], ["O", 0.9541, 0.2346, 0.6158], ["O", 0.0643, 0.6023, 0.8925], ["O", 0.8498, 0.4371, 0.8723], ["O", 0.6684, 0.709, 0.712], ["O", 0.7877, 0.8016, 0.6326], ["Ga", 0.4524, 0.4926, 0.866], ["Ga", 0.8768, 0.1025, 0.7199], ["O", 0.4193, 0.5442, 0.8032], ["O", 0.2395, 0.2539, 0.6689], ["O", 0.2738, 0.6163, 0.5432], ["O", 0.7694, 0.0837, 0.6667], ["Ga", 0.6378, 0.1151, 0.5848], ["O", 0.6679, 0.2899, 0.5831], ["O", 0.5814, 0.9314, 0.6777], ["Ga", 0.7001, 0.321, 0.7243], ["Ga", 0.57, 0.3716, 0.6253], ["Ga", 0.9594, 0.5515, 0.8482], ["O", 0.8345, 0.4932, 0.6259], ["O", 0.6196, 0.2955, 0.6736], ["O", 0.5035, 0.2752, 0.9503]]}, "definitions": "The barrier for holes is the channel's valence edge less the insulator's, and that for electrons is the insulator's conduction edge less the channel's. By our own rule, the glass's valence edge passes over one filled level for every 20 anions, which in oxides usually puts it 0.2 to 0.7 eV under the highest, and with nitrogen can put it further. Its conduction edge passes over up to as many empty levels that are spread over fewer than ten atoms.", "notes_on_the_results": {"why_null": "Most of this design's stacks have no gap, so charge can cross their interfaces and pin the line-up. The mean barriers are left null, as are those of each stack with no gap."}, "run_times": ["r²SCAN and HSE06 on the channel's crystal in our DFT code (8 atoms): 26 s on 16 vCPUs (Intel Xeon).", "melt, quench and vibrations of the glass with PET-MAD, 6 runs (125 atoms): 2,489 to 2,679 s each on 4 vCPUs (AMD EPYC).", "r²SCAN relaxation of the glass in our DFT code, 6 runs (125 atoms): 216 to 1,384 s each on 16 vCPUs (AMD EPYC, Intel Xeon).", "levels of the glass in our DFT code, once with HSE06 and twice with dielectric-dependent PBE0, 6 runs (125 atoms): 397 to 1,315 s each on 16 vCPUs (AMD EPYC, Intel Xeon).", "melt and quench of the insulator on the channel with PET-MAD, 10 runs (239 atoms): 764 to 2,021 s each on 16 vCPUs (AMD EPYC, Intel Xeon).", "r²SCAN relaxation of the stack in our DFT code, 10 runs (239 atoms): 159 to 320 s each on 16 vCPUs (AMD EPYC, Intel Xeon)."]}